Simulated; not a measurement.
{"formula": "Tl3Ce2ZrSe6", "space_group": "C2/m", "property": "relaxed structure and formation energy", "method": {"name": "r²SCAN+rVV10", "program": "our DFT code", "known_error": "On compounds with a large volume per atom in our tests, it missed measured formation enthalpies by 0.06 eV per atom and volumes by 1.7% on average. Its competing phases and elements may have used any of our builds. Put on one zero, their energies agreed within 0.13 meV per atom in nine of ten, but about one magnetic run in fifty ended in another state."}, "notes": ["A learned potential took the relaxation's first steps, and DFT finished it. No distortion of lower symmetry was looked for, except any that an order of spins or orbitals brings, so the crystal may be unstable against one.", "The values with spin–orbit coupling rest on a further run, with no atom moved and the spins started along c. All the others leave it out. In our tests on six compounds, our DFT code and VASP differed by 0.01 eV per atom on average in the coupling's effect on the formation energy.", "The hull is built from a list of measured and predicted phases of these elements, in the same method. Most of those were relaxed by a learned potential and then loosely by DFT, which in a few left the potential's cell as it was.", "In our tests the cohesive energies of 22 transition metals missed by 0.4 eV per atom on average, and a compound carries its elements' errors in proportion.", "Without spin–orbit coupling, which lowers free atoms of Tl, Pb, Bi and Po, the cohesive energy is too high.", "A label such as Tl1 counts that element's sites, in the structure's order.", "The formation energy is relative to hcp Tl, fcc Ce, ω-Zr (lower in r²SCAN+rVV10 than its usual form) and trigonal Se.", "Our list of phases has no other structure of this formula, so none was compared.", "r²SCAN leaves the 4f electron of trivalent Ce at the Fermi level, which can make an insulator a metal. A partly filled 4f shell has several states in r²SCAN, and a calculation can end in one that is up to 0.1 eV per atom above the lowest.", "Its gap is called direct or indirect in the zone of the magnetic cell, which is twice as large as the crystal's primitive cell and folds its bands.", "Beside the open 4f shell of trivalent Ce, Eu or Yb, the gap in r²SCAN+rVV10 usually opens at the 4f levels, and was 4 to 8 times too narrow in our tests on five oxides.", "r²SCAN+rVV10 can choose the wrong magnetic order, or give one to a crystal that really has none.", "The moment on Ce is the spin alone, without the orbital moment, which opposes the spin and is usually larger."], "caution": "Some of these results are doubtful; see the notes after them.", "values": {"formation_energy_eV_per_atom": -1.405, "energy_above_hull_meV_per_atom": 52, "cohesive_energy_eV_per_atom": 4.57, "band_gap_eV": 0.28, "gap_is_direct": false, "least_direct_gap_eV": 0.33, "density_g_per_cm3": 6.93, "volume_Å3_per_atom": 29.13, "magnetic_order": "antiferromagnetic", "kind_of_order_is_decided_in_this_method": false, "net_moment_μB_per_formula_unit": 0.0, "formation_energy_with_spin_orbit_eV_per_atom": -1.367, "band_gap_with_spin_orbit_eV": 0.26, "dimensions_of_bonding": 3, "is_polar": false, "nearest_neighbours_Å": {"Zr–Se": 2.76, "Ce–Se": 2.97, "Tl–Se": 3.24}, "neighbours": {"Tl1": "6 Se (4 at 3.26 and 2 at 3.37 Å) [TlSe₆ octahedron, angles 74 to 106°]", "Tl2": "6 Se (2 at 3.24, 2 at 3.25 and 2 at 3.37 Å) [TlSe₆ octahedron, angles 74 to 104°]", "Ce": "6 Se (2 at 2.97 and 4 at 2.98 Å) [CeSe₆ octahedron, angles 81 to 93°]", "Zr": "6 Se (4 at 2.76 and 2 at 2.81 Å) [ZrSe₆ octahedron]", "Se1": "1 Zr at 2.81 Å, 2 Ce at 2.98 Å and 3 Tl (2 at 3.24 and 1 at 3.37 Å)", "Se2": "1 Zr at 2.76 Å, 2 Ce at 2.97 and 2.98 Å and 3 Tl (1 at 3.25, 1 at 3.26 and 1 at 3.37 Å)"}, "lowest_mixture_of_other_formulas": [{"formula": "TlCeSe2", "space_group": "R-3m", "share_of_atoms": 0.667, "formation_energy_eV_per_atom": -1.577, "structure_is_by_analogy": true}, {"formula": "TlZrSe2", "space_group": "P-3m1", "share_of_atoms": 0.333, "formation_energy_eV_per_atom": -1.217, "structure_is_from": "Alexandria"}], "energy_above_that_mixture_meV_per_atom": 52}, "structure": {"cell": {"a": 7.214, "b": 12.584, "c": 8.084, "beta": 107.68}, "sites": [["Tl", "2a", 0, 0, 0], ["Tl", "4g", 0, 0.3272, 0], ["Ce", "4h", 0, 0.1634, 0.5], ["Zr", "2d", 0, 0.5, 0.5], ["Se", "4i", 0.2609, 0, 0.7176], ["Se", "8j", 0.223, 0.3438, 0.7062]], "relaxed_in": "r²SCAN+rVV10", "before_relaxation": {"source": "a calculated one from the Alexandria database", "space_group": "C2/m", "cell": {"a": 7.236, "b": 12.523, "c": 8.199, "beta": 107.11}, "sites": [["Tl", "2a", 0, 0, 0], ["Tl", "4g", 0, 0.3299, 0], ["Ce", "4h", 0, 0.1658, 0.5], ["Zr", "2d", 0, 0.5, 0.5], ["Se", "4i", 0.2566, 0, 0.7101], ["Se", "8j", 0.2252, 0.3429, 0.7049]]}}, "notes_on_the_results": {"notes": ["Through its 6 Se, each Tl shares edges with 6 Tl, 4 Ce and 2 Zr, and corners with 4 Ce and 2 Zr. Through its 6 Se, Ce shares edges with 6 Tl, 3 Ce and 3 Zr, and corners with 6 Tl. Through its 6 Se, Zr shares edges with 6 Tl and 6 Ce, and corners with 6 Tl.", "The magnetic order is undecided, since the lowest states are too close to rank with confidence.", "The gap depends on the order: in r²SCAN+rVV10 and on the same k-points, another state, with a net moment of 3.0 μB per formula unit, has no gap.", "In its magnetic order, a distortion strains the crystal by up to 1.0% and shifts atoms by up to 0.05 Å, which is averaged out in the structure that is given. Before that averaging, Zr has 6 Se (2 at 2.73, 2 at 2.78 and 2 at 2.81 Å); Ce has 6 Se at 2.95 to 3.00 Å.", "Spin–orbit coupling changes the gap by at most a third, and on average narrows the direct gaps by under a third of the least one, so the bands are taken not to be inverted by it. Its band edges weren't searched for again with spin–orbit coupling, so its gap with that may be too wide."]}, "run_times": {"relaxation_and_ground_state": ["The learned potential PET-MAD, first guess at the structure, which DFT may not use (12 atoms): 10 s on 4 vCPUs (Intel Xeon).", "Our DFT code, r²SCAN+rVV10 single point (12 atoms, 24 k-points, spin-polarised): 3.7 min on 4 vCPUs (Intel Xeon).", "Our DFT code, r²SCAN+rVV10 single point, 10 runs (spin-polarised, light settings): from 73 s to 9.2 min (both of those: 12 atoms, 180 k-points) on 16 vCPUs (Intel Xeon), summing to 27 min.", "Our DFT code, r²SCAN+rVV10 single point (24 atoms, 80 k-points, spin-polarised, light settings): 26 min on 32 vCPUs (Intel Xeon).", "Our DFT code, r²SCAN+rVV10 relaxation, 4 runs (spin-polarised): from 2.8 min (12 atoms, 288 k-points, 2 steps) to 36 min (24 atoms, 144 k-points, 7 steps) on 16 vCPUs, summing to 52 min.", "Our DFT code, r²SCAN+rVV10 relaxation (24 atoms, 147 k-points, spin-polarised, 2 steps): 31 min on 32 vCPUs (Intel Xeon).", "Our DFT code, r²SCAN+rVV10 single point, 5 runs (light settings): from 15 s (12 atoms, 180 k-points) to 3.4 min (48 atoms, 48 k-points, spin-polarised) on 16 vCPUs (Intel Xeon), summing to 7.7 min.", "Our DFT code, r²SCAN+rVV10 relaxation, 2 runs (24 atoms, spin-polarised): 2.0 min (144 k-points, 2 steps) and 7.8 min (32 k-points, 7 steps) on 16 vCPUs (Intel Xeon).", "Our DFT code, r²SCAN+rVV10 single point with band energies, 3 runs (24 atoms, spin-polarised): from 49 s (18 k-points, bands at 14 k-points) to 6.8 min (144 k-points, bands at 139 k-points) on 16 vCPUs (Intel Xeon), summing to 11 min.", "Our DFT code, r²SCAN+rVV10+SOC single point with band energies (24 atoms, 18 k-points, bands at 14 k-points): 2.7 min on 16 vCPUs (Intel Xeon).", "Together these used 60 vCPU-hours."]}}